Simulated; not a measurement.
{"formula": "Cs3U2SCl10", "space_group": "I4/mmm", "property": "electric field gradients and quadrupole couplings", "method": {"name": "r²SCAN+U (U = 1 eV on uranium)", "program": "dft", "known_error": "In our tests on 74 crystals, none a known magnet or with a U, 83 quadrupole couplings lay typically 10% from the measured ones, but small ones can be far off, and in four salts with nearly degenerate d orbitals Fe's Mössbauer splittings were mostly 1.6 to 3 times too large."}, "notes": ["The gradients are for atoms at rest. Vzz is the tensor's principal value of largest size. A coupling is the size of eQVzz/h, for the isotope's tabulated quadrupole moment Q (Stone, IAEA, INDC(NDS)-0833, 2021). A site's number counts its element's sites in the structure's order.", "Spin–orbit coupling is left out, which can move the gradients at and beside U. In our tests it moved some heavy elements' by next to nothing, and Bi's in Bi₂Se₃ by over half.", "The gradients are those of the magnetic state, whose order, uneven filling of the orbitals or slight distortion can give a site a gradient or an asymmetry that the structure's symmetry forbids. Where it makes a site's atoms differ, the largest is given. An NQR line leaves out the hyperfine field of that order, which would split it.", "The remaining notes are on the crystal's structure and ground state.", "The ground state's moments on uranium are the spins alone, without the orbital moments that spin–orbit coupling brings. The real moments on uranium, and their order, may be quite different, or they may vanish.", "In our tests on UO₂, CeO₂ and CeF₃, the gap in r²SCAN+U was about 1 to 3 eV too narrow (against the measured gaps in Chen and Kaltsoyannis, J. Phys. Chem. C 126, 11426, 2022; Lukens et al., Chemical Science, 2023; and Itoh et al., Journal of Luminescence, 2009).", "r²SCAN+U can choose the wrong magnetic order, or give one to a crystal that really has none."], "caution": "The crystal's structure or ground state is in some doubt; see the notes after the results.", "values": {"sites": {"Cs1": {"Vzz_1e21_V_per_m2": -2.74, "asymmetry": 0.0, "isotope": "133Cs", "quadrupole_coupling_size_MHz": 0.228, "highest_NQR_line_MHz": 0.049}, "Cs2": {"Vzz_1e21_V_per_m2": -0.94, "asymmetry": 0.0, "isotope": "133Cs", "quadrupole_coupling_size_MHz": 0.078, "highest_NQR_line_MHz": 0.017}, "U": {"Vzz_1e21_V_per_m2": null}, "S": {"Vzz_1e21_V_per_m2": 3.59, "asymmetry": 0.0, "isotope": "33S", "quadrupole_coupling_size_MHz": 6.02, "highest_NQR_line_MHz": 3.01}, "Cl1": {"Vzz_1e21_V_per_m2": 4.02, "asymmetry": 0.0, "Vzz_axis": "along c (towards a neighbouring U)", "isotope": "35Cl", "quadrupole_coupling_size_MHz": 7.94, "highest_NQR_line_MHz": 3.97}, "Cl2": {"Vzz_1e21_V_per_m2": 4.07, "asymmetry": 0.02, "Vzz_axis": "at right angles to c (towards a neighbouring U)", "isotope": "35Cl", "quadrupole_coupling_size_MHz": 8.04, "highest_NQR_line_MHz": 4.02}}}, "structure": {"cell": {"a": 7.453, "c": 21.241}, "sites": [["Cs", "2a", 0, 0, 0], ["Cs", "4d", 0, 0.5, 0.25], ["U", "4e", 0, 0, 0.3798], ["S", "2b", 0, 0, 0.5], ["Cl", "4e", 0, 0, 0.2561], ["Cl", "16m", 0.2462, 0.2462, 0.3741]], "relaxed_in": "r²SCAN+U (U = 1 eV on uranium)", "starting_structure": "a calculated one, made by putting other elements into a structure from the Materials Project or the Crystallography Open Database and relaxing it with the learned potential PET-OMat"}, "ground_state": {"method": "r²SCAN+U", "program": "dft", "energy_above_hull_meV_per_atom": 60, "magnetic_order": "ferromagnetic", "kind_of_order_is_decided_in_this_method": false}, "notes_on_the_results": {"notes": ["In 10²¹ V/m², Vzz comes out as −9.08 (asymmetry 0.00) at U. That isn't given as a value, since the f shell may be partly filled, and this calculation can't be relied on for which of its orbitals are filled.", "By Löwdin's projections, Cl1's p orbital along the axis of Vzz holds 1.72 electrons, and the two across it 1.81 each on average; Cl2's p orbital along the axis of Vzz holds 1.71 electrons, and the two across it 1.82 each on average. These counts move charge from anions to cations, so they compare only between sites with like neighbours, and to about 0.03 electron. In our tests an imbalance of under 0.2 electron followed the gradient poorly.", "The remaining notes are on the crystal's structure and ground state.", "The magnetic order is undecided, since the lowest states are too close to rank with confidence.", "The electrons with a U may settle in several states, and this is the lowest that a search found in this cell."]}, "run_times": {"this_property": ["r²SCAN+U single point with electric field gradients (16 atoms, 64 k-points, spin-polarised): 93 s on 4 vCPUs (Intel Xeon).", "r²SCAN+U single point (16 atoms, 64 k-points, spin-polarised): 94 s on 4 vCPUs (Intel Xeon).", "Together these used 12 vCPU-minutes."]}}